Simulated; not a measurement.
{"material": "amorphous Zr₀.₆Hf₀.₄O₂ on monolayer MoS₂", "family": "amorphous insulators on monolayer channels", "design": {"channel": "MoS2", "host": "Zr", "guest": "Hf", "share": 0.4, "nitrogen": 0}, "what": "one periodic stack of amorphous Zr₀.₆Hf₀.₄O₂ and monolayer MoS₂, with two interfaces", "formula": "Hf14Mo12Zr21H8O74S24", "method": "A stack is periodic, with one perfect trigonal prismatic sheet of 12 formula units between the two faces of a film of the insulator. The film was melted and quenched alone by the learned potential PET-MAD, with every mass set to 25 u, and four hydrogens on each face, which extra anions balance (two H₂O in an oxide). Restraints kept it within 21 Å, the anions apart, and each hydrogen on an anion near its face. That potential, with D3's dispersion, laid the sheet on the film and set the stack's height. Then r²SCAN+rVV10 relaxed its atoms for up to about eight steps at Γ, and r²SCAN at one other k-point lined up the sheet and the film's middle by the potentials at their atoms. The insulator's edges are medians over 6 cells of the glass alone, which PET-MAD quenched and r²SCAN relaxed. They are from PBE0 with 1/ε∞ of exact exchange, in one snapshot of PET-MAD's zero-point and 300 K vibrations. The sheet is cut from the 2H crystal, as r²SCAN+rVV10 relaxes that. Its edges are the free sheet's in HSE06, each moved as spin–orbit coupling moves r²SCAN's. The code is our DFT code, but for the crystal, the spin–orbit shifts and the glass's ε∞, which are VASP's.", "check_against_measurements": {"summary": "This method failed its check, against 20 barriers for holes by photoemission on MoS₂ and WS₂ of one or more layers. A change of insulator was 1.31 eV off (root mean square), where 0.5 was allowed and predicting no change gives 1.28. The values were 1.0 eV off, and the worst, one each of TiO₂ and ZnO, 2.5 eV. Three changes of channel on silica were 0.95 eV off, against 0.57. Six conduction edges by internal photoemission were from 0.4 eV too low to 1.4 eV too high. These figures are from before hydrogen was tethered to the anions in the melt. The channel's gap, which the barrier for electrons subtracts, is unchecked, as are the density, the permittivity and the bonds.", "properties": {}}, "caveats": ["The barriers rest on the dipoles of the film's faces, which the potential and the assumed amount of hydrogen set, and the standard errors leave that out. The potential feels no long-range field, and nothing keeps a film unpolarised. So a stack's barriers are for the film's middle, between faces whose own can differ by 2 eV. An insulator that is grown on a sheet may meet it quite differently, and its screening of the sheet's gap isn't included.", "A stack has a gap if r²SCAN gives it over 0.3 eV at its one k-point. The others are averaged in, and the mean is unsound if they are the majority.", "By our own rule, a cell is partly crystallised if its cations' strongest Bragg peak is over half a perfect crystal's. Glassy ones have 0.15 to 0.4 of it, and some lie between.", "The hybrid's gaps of these glasses can miss those of real films by about 2 eV either way. Silica's is 9.9 eV against a measured 8.9 (Afanas'ev and Stesmans, 2000).", "The quick quench leaves defects in some films, such as molecules of water, or silicon with under four anions."], "against_photoemission": "This very pair wasn't compared. In the check's ZrO₂ on monolayer MoS₂, the barrier for holes is 1.51 eV below one group's measured value. In the check's ZrO₂ on multilayer MoS₂, the barrier for holes is 0.23 eV above one group's measured value. Those two groups' measurements conflict by about 1.7 eV, once the calculated change with thickness is allowed for. This design may miss by another amount.", "this_stack": {"electron_barrier_ev": 1.664, "hole_barrier_ev": 1.881, "r2scan_gap_at_one_k_point_ev": 2.114}, "mean_of_all_stacks": {"electron_barrier_ev": 2.034, "hole_barrier_ev": 1.511, "percent_with_a_gap": 100.0}, "partly_crystallised": false, "strongest_bragg_peak_of_the_cations": 0.29, "closest_pair_across_without_hydrogen": {"atoms": "S–O", "angstrom": 2.96}, "hydrogens_on_no_anion": 0, "oxygens_with_two_or_more_hydrogens": 0, "quench_ps": 13.8, "structure_from_learned_potential": {"lattice_angstrom": [[11.0, 0.0, 0.0], [-5.5, 9.526, 0.0], [0.0, 0.0, 23.923]], "sites_fractional": [["Mo", 0.1611, 0.6699, 0.0642], ["S", 0.8289, 0.3365, 0.0], ["S", 0.8265, 0.3351, 0.1296], ["Mo", 0.3281, 0.0016, 0.0636], ["S", 0.9942, 0.6686, 0.9991], ["S", 0.994, 0.6676, 0.129], ["Mo", 0.1612, 0.1687, 0.0645], ["S", 0.8271, 0.8347, 1.0], ["S", 0.8284, 0.8354, 0.13], ["Mo", 0.3285, 0.5029, 0.0653], ["S", 0.9938, 0.1685, 1.0], ["S", 0.9947, 0.1685, 0.1298], ["Mo", 0.4949, 0.8353, 0.0653], ["S", 0.1615, 0.502, 0.0001], ["S", 0.1603, 0.5045, 0.1295], ["Mo", 0.4956, 0.3355, 0.0643], ["S", 0.161, 0.0024, 0.9993], ["S", 0.1624, 0.0027, 0.1289], ["Mo", 0.6613, 0.6685, 0.0652], ["S", 0.3283, 0.3366, 0.9998], ["S", 0.3289, 0.335, 0.1295], ["Mo", 0.8274, 0.0014, 0.065], ["S", 0.495, 0.669, 0.0005], ["S", 0.4951, 0.6693, 0.1304], ["Mo", 0.661, 0.1678, 0.0642], ["S", 0.3294, 0.8353, 0.9994], ["S", 0.3279, 0.8368, 0.1297], ["Mo", 0.8275, 0.5021, 0.0645], ["S", 0.4954, 0.1689, 0.9988], ["S", 0.4931, 0.1666, 0.1281], ["Mo", 0.9946, 0.8348, 0.0645], ["S", 0.6618, 0.5034, 0.9997], ["S", 0.6614, 0.5018, 0.1297], ["Mo", 0.9939, 0.3351, 0.0651], ["S", 0.6605, 0.9995, 0.0001], ["S", 0.6614, 0.0029, 0.1299], ["O", 0.5629, 0.5224, 0.6165], ["Hf", 0.4599, 0.9099, 0.6394], ["O", 0.0341, 0.9962, 0.4588], ["O", 0.9092, 0.4155, 0.2773], ["O", 0.6404, 0.2427, 0.531], ["Zr", 0.2909, 0.1927, 0.4528], ["O", 0.2941, 0.9423, 0.626], ["O", 0.0317, 0.2912, 0.8505], ["Zr", 0.6678, 0.5378, 0.425], ["Zr", 0.7648, 0.0756, 0.3204], ["O", 0.8159, 0.4675, 0.4457], ["O", 0.4556, 0.8231, 0.3747], ["O", 0.7798, 0.9443, 0.3798], ["O", 0.2634, 0.1056, 0.273], ["O", 0.6444, 0.4114, 0.3545], ["Zr", 0.8343, 0.1591, 0.8217], ["O", 0.6571, 0.1882, 0.3252], ["O", 0.9921, 0.391, 0.5936], ["O", 0.9232, 0.03, 0.5811], ["O", 0.3762, 0.3989, 0.7003], ["O", 0.2105, 0.7173, 0.2754], ["O", 0.1146, 0.9609, 0.5703], ["Hf", 0.6524, 0.0552, 0.5279], ["O", 0.0461, 0.9713, 0.3295], ["O", 0.8591, 0.211, 0.5133], ["Zr", 0.1449, 0.1941, 0.3045], ["O", 0.3799, 0.1211, 0.3872], ["Hf", 0.0676, 0.3434, 0.4183], ["Zr", 0.2248, 0.8627, 0.5433], ["O", 0.1571, 0.357, 0.2375], ["Zr", 0.8523, 0.3995, 0.525], ["O", 0.7902, 0.9622, 0.8176], ["O", 0.7827, 0.4885, 0.5805], ["O", 0.6429, 0.6339, 0.8164], ["O", 0.9537, 0.2083, 0.7341], ["O", 0.0155, 0.7476, 0.5024], ["O", 0.4003, 0.9838, 0.2852], ["Hf", 0.8141, 0.38, 0.3517], ["O", 0.4745, 0.2748, 0.7887], ["O", 0.2679, 0.3627, 0.7952], ["O", 0.3071, 0.0149, 0.4823], ["Zr", 0.5787, 0.6595, 0.5481], ["O", 0.6022, 0.5073, 0.5081], ["Hf", 0.1146, 0.5021, 0.285], ["O", 0.6945, 0.8927, 0.5176], ["O", 0.3563, 0.547, 0.5733], ["Hf", 0.1703, 0.8965, 0.2939], ["Zr", 0.7735, 0.1671, 0.6927], ["O", 0.1468, 0.3785, 0.3383], ["O", 0.1782, 0.6626, 0.568], ["O", 0.5604, 0.7715, 0.6207], ["Zr", 0.7102, 0.8009, 0.7656], ["Hf", 0.0308, 0.2409, 0.5642], ["O", 0.5787, 0.6469, 0.3834], ["O", 0.7652, 0.7553, 0.46], ["O", 0.6215, 0.9227, 0.2717], ["O", 0.0213, 0.7969, 0.2395], ["O", 0.1519, 0.3234, 0.4982], ["O", 0.698, 0.0526, 0.6145], ["O", 0.0365, 0.52, 0.3689], ["Hf", 0.576, 0.2605, 0.7161], ["O", 0.3513, 0.2359, 0.5397], ["Zr", 0.38, 0.4918, 0.3638], ["Zr", 0.548, 0.3503, 0.5686], ["O", 0.252, 0.7557, 0.4673], ["O", 0.4402, 0.3828, 0.4265], ["O", 0.1862, 0.1038, 0.7057], ["Hf", 0.6124, 0.8262, 0.4332], ["O", 0.5117, 0.66, 0.7333], ["O", 0.565, 0.284, 0.2373], ["O", 0.8923, 0.6879, 0.3864], ["O", 0.9421, 0.1317, 0.2854], ["O", 0.7358, 0.161, 0.888], ["O", 0.0434, 0.4872, 0.4778], ["O", 0.2628, 0.52, 0.4228], ["O", 0.4505, 0.9237, 0.5551], ["O", 0.1805, 0.4591, 0.6829], ["O", 0.9757, 0.6308, 0.6703], ["Hf", 0.7664, 0.8983, 0.6348], ["O", 0.6488, 0.4772, 0.722], ["Zr", 0.3985, 0.5704, 0.6602], ["Zr", 0.3735, 0.9427, 0.418], ["O", 0.1793, 0.831, 0.3757], ["Zr", 0.1101, 0.5764, 0.6436], ["O", 0.5361, 0.0627, 0.6962], ["O", 0.7164, 0.2074, 0.7688], ["O", 0.7191, 0.9545, 0.7082], ["O", 0.3717, 0.3421, 0.3137], ["O", 0.3204, 0.7177, 0.667], ["O", 0.4643, 0.2371, 0.643], ["O", 0.8704, 0.2427, 0.3862], ["Zr", 0.2584, 0.5764, 0.5056], ["Hf", 0.0426, 0.6565, 0.4287], ["Hf", 0.9232, 0.8835, 0.394], ["O", 0.5757, 0.9959, 0.4493], ["O", 0.1574, 0.2405, 0.6249], ["Zr", 0.1614, 0.2724, 0.7154], ["Zr", 0.9312, 0.8743, 0.5262], ["O", 0.8048, 0.7764, 0.6943], ["O", 0.7872, 0.7469, 0.5868], ["Hf", 0.426, 0.7978, 0.294], ["Zr", 0.78, 0.5884, 0.6555], ["Zr", 0.2501, 0.1111, 0.6283], ["O", 0.4666, 0.6789, 0.4838], ["O", 0.1571, 0.2135, 0.3965], ["O", 0.7518, 0.3323, 0.6713], ["O", 0.3635, 0.5968, 0.2946], ["Hf", 0.4765, 0.231, 0.3114], ["Zr", 0.4908, 0.4788, 0.774], ["H", 0.248, 0.404, 0.2198], ["H", 0.6603, 0.3081, 0.2297], ["H", 0.9525, 0.8216, 0.2284], ["H", 0.443, 0.0276, 0.2497], ["H", 0.6703, 0.1724, 0.9104], ["H", 0.0393, 0.3165, 0.8894], ["H", 0.3851, 0.1999, 0.8011], ["H", 0.1977, 0.3499, 0.8239]]}, "structure_after_r2scan": {"lattice_angstrom": [[11.0, 0.0, 0.0], [-5.5, 9.526, 0.0], [0.0, 0.0, 23.923]], "sites_fractional": [["Mo", 0.0879, 0.6457, 0.0637], ["S", 0.7552, 0.3128, 0.9988], ["S", 0.7557, 0.3123, 0.1285], ["Mo", 0.2546, 0.9788, 0.0631], ["S", 0.9215, 0.6459, 0.9982], ["S", 0.9206, 0.6446, 0.1287], ["Mo", 0.0881, 0.1456, 0.0632], ["S", 0.7545, 0.8124, 0.9987], ["S", 0.7553, 0.8124, 0.1294], ["Mo", 0.2552, 0.4789, 0.0639], ["S", 0.9211, 0.1451, 0.9984], ["S", 0.9225, 0.1461, 0.1293], ["Mo", 0.4213, 0.8122, 0.0642], ["S", 0.0887, 0.4789, 0.9985], ["S", 0.0883, 0.4797, 0.1291], ["Mo", 0.4224, 0.3119, 0.0628], ["S", 0.0874, 0.9785, 0.998], ["S", 0.0886, 0.98, 0.1285], ["Mo", 0.5884, 0.6455, 0.0641], ["S", 0.255, 0.3128, 0.9979], ["S", 0.2567, 0.3109, 0.1277], ["Mo", 0.7551, 0.9792, 0.0641], ["S", 0.4219, 0.6459, 0.9989], ["S", 0.4214, 0.6454, 0.1297], ["Mo", 0.5878, 0.1451, 0.0637], ["S", 0.2551, 0.8118, 0.9984], ["S", 0.2544, 0.813, 0.1291], ["Mo", 0.7548, 0.4792, 0.0635], ["S", 0.422, 0.1449, 0.9977], ["S", 0.4203, 0.1446, 0.1283], ["Mo", 0.9214, 0.8121, 0.0637], ["S", 0.589, 0.4802, 0.9981], ["S", 0.5878, 0.4779, 0.1289], ["Mo", 0.9221, 0.3121, 0.0637], ["S", 0.5878, 0.9778, 0.9989], ["S", 0.5879, 0.9795, 0.1296], ["O", 0.5842, 0.5312, 0.6167], ["Hf", 0.4833, 0.9183, 0.6391], ["O", 0.0558, 0.9974, 0.4568], ["O", 0.9275, 0.4174, 0.2803], ["O", 0.665, 0.2516, 0.5321], ["Zr", 0.3044, 0.2001, 0.4562], ["O", 0.3187, 0.9533, 0.6253], ["O", 0.0538, 0.3016, 0.852], ["Zr", 0.6887, 0.5438, 0.4257], ["Zr", 0.7885, 0.0851, 0.3197], ["O", 0.8407, 0.4746, 0.4469], ["O", 0.4766, 0.8296, 0.3753], ["O", 0.8026, 0.9508, 0.3785], ["O", 0.2865, 0.1126, 0.2733], ["O", 0.6658, 0.4187, 0.3552], ["Zr", 0.8596, 0.1668, 0.8211], ["O", 0.677, 0.1939, 0.3287], ["O", 0.0175, 0.3986, 0.5941], ["O", 0.9448, 0.0373, 0.5823], ["O", 0.3985, 0.4066, 0.7006], ["O", 0.2334, 0.7231, 0.2778], ["O", 0.1381, 0.9731, 0.5692], ["Hf", 0.6749, 0.0639, 0.5273], ["O", 0.0654, 0.9735, 0.3272], ["O", 0.8824, 0.2194, 0.5144], ["Zr", 0.1676, 0.2009, 0.3038], ["O", 0.3996, 0.126, 0.3855], ["Hf", 0.0902, 0.3429, 0.4201], ["Zr", 0.2477, 0.8743, 0.5433], ["O", 0.1795, 0.3741, 0.2382], ["Zr", 0.8779, 0.4077, 0.5267], ["O", 0.8211, 0.972, 0.8165], ["O", 0.806, 0.4974, 0.5814], ["O", 0.6642, 0.6441, 0.8162], ["O", 0.9753, 0.2163, 0.7337], ["O", 0.0373, 0.7541, 0.5033], ["O", 0.4216, 0.9868, 0.2855], ["Hf", 0.8353, 0.3855, 0.3548], ["O", 0.4979, 0.2854, 0.7896], ["O", 0.2891, 0.3719, 0.7955], ["O", 0.3299, 0.026, 0.4819], ["Zr", 0.6021, 0.6673, 0.5474], ["O", 0.6234, 0.5134, 0.5086], ["Hf", 0.1337, 0.5092, 0.2875], ["O", 0.7218, 0.9044, 0.5169], ["O", 0.3763, 0.5548, 0.5718], ["Hf", 0.1944, 0.9033, 0.2936], ["Zr", 0.7954, 0.1754, 0.6917], ["O", 0.1713, 0.387, 0.3402], ["O", 0.1983, 0.674, 0.5689], ["O", 0.5829, 0.7789, 0.6194], ["Zr", 0.7354, 0.8099, 0.7653], ["Hf", 0.0538, 0.2444, 0.564], ["O", 0.5994, 0.6518, 0.3848], ["O", 0.7867, 0.762, 0.4599], ["O", 0.6455, 0.9303, 0.2725], ["O", 0.0493, 0.8023, 0.2376], ["O", 0.1652, 0.2893, 0.4951], ["O", 0.719, 0.0595, 0.6142], ["O", 0.0598, 0.527, 0.371], ["Hf", 0.5999, 0.2693, 0.7176], ["O", 0.3758, 0.2437, 0.5426], ["Zr", 0.4005, 0.4966, 0.3645], ["Zr", 0.5725, 0.3585, 0.5702], ["O", 0.2757, 0.7673, 0.4674], ["O", 0.4593, 0.3851, 0.4276], ["O", 0.2083, 0.1126, 0.7052], ["Hf", 0.6371, 0.8371, 0.4323], ["O", 0.5358, 0.6688, 0.732], ["O", 0.5775, 0.2669, 0.2363], ["O", 0.9125, 0.6915, 0.3864], ["O", 0.9661, 0.1407, 0.285], ["O", 0.7509, 0.157, 0.8864], ["O", 0.0709, 0.4905, 0.4801], ["O", 0.2855, 0.5168, 0.4279], ["O", 0.473, 0.9291, 0.5547], ["O", 0.2047, 0.4685, 0.6834], ["O", 0.9983, 0.6389, 0.6714], ["Hf", 0.7875, 0.9047, 0.6349], ["O", 0.6713, 0.4856, 0.7224], ["Zr", 0.4219, 0.5779, 0.6594], ["Zr", 0.397, 0.9544, 0.417], ["O", 0.1979, 0.8377, 0.3769], ["Zr", 0.1326, 0.5841, 0.6442], ["O", 0.5598, 0.0727, 0.6953], ["O", 0.7398, 0.2152, 0.7685], ["O", 0.7379, 0.9611, 0.7078], ["O", 0.3946, 0.3508, 0.3131], ["O", 0.3443, 0.7259, 0.6662], ["O", 0.4885, 0.2469, 0.6442], ["O", 0.8945, 0.2482, 0.3871], ["Zr", 0.287, 0.5996, 0.5056], ["Hf", 0.0646, 0.6643, 0.4289], ["Hf", 0.9447, 0.888, 0.392], ["O", 0.5986, 0.0056, 0.449], ["O", 0.1813, 0.2518, 0.6253], ["Zr", 0.1838, 0.2812, 0.7158], ["Zr", 0.9531, 0.8817, 0.5253], ["O", 0.8294, 0.7854, 0.6941], ["O", 0.8096, 0.7549, 0.5864], ["Hf", 0.4497, 0.804, 0.2945], ["Zr", 0.8036, 0.5966, 0.6564], ["Zr", 0.275, 0.1217, 0.628], ["O", 0.4929, 0.6937, 0.4839], ["O", 0.1774, 0.2143, 0.3937], ["O", 0.7739, 0.3411, 0.6714], ["O", 0.3877, 0.604, 0.2963], ["Hf", 0.4979, 0.2385, 0.3127], ["Zr", 0.5116, 0.4882, 0.7744], ["H", 0.2754, 0.427, 0.225], ["H", 0.676, 0.3003, 0.2305], ["H", 0.9752, 0.8228, 0.2309], ["H", 0.474, 0.0428, 0.2531], ["H", 0.682, 0.1744, 0.903], ["H", 0.0617, 0.3323, 0.8903], ["H", 0.4112, 0.2102, 0.8042], ["H", 0.2191, 0.3587, 0.8245]]}, "definitions": "The barrier for holes is the channel's valence edge less the insulator's, and that for electrons is the insulator's conduction edge less the channel's. By our own rule, the glass's valence edge passes over one filled level for every 20 anions, which in oxides usually puts it 0.2 to 0.7 eV under the highest, and with nitrogen can put it further. Its conduction edge passes over up to as many empty levels that are spread over fewer than ten atoms.", "run_times": ["r²SCAN and HSE06 on the channel in our DFT code, 2 runs (3 to 12 atoms): 8 to 30 s each on 16 vCPUs (AMD EPYC, Intel Xeon).", "melt, quench and vibrations of the glass with PET-MAD, 6 runs (99 atoms): 1,718 to 1,877 s each on 4 vCPUs (AMD EPYC).", "r²SCAN relaxation of the glass in our DFT code, 6 runs (99 atoms): 141 to 843 s each on 16 vCPUs (AMD EPYC, Intel Xeon).", "levels of the glass in our DFT code, once with HSE06 and twice with dielectric-dependent PBE0, 6 runs (99 atoms): 269 to 452 s each on 16 vCPUs (AMD EPYC).", "melt and quench of the film with PET-MAD, 16 runs (117 atoms): 1,356 to 2,166 s each on 4 vCPUs (AMD EPYC).", "relaxation of the sheet on the film with PET-MAD and D3, 16 runs (153 atoms): 486 to 615 s each on 4 vCPUs (AMD EPYC).", "r²SCAN+rVV10 relaxation of the stack in our DFT code, 16 runs (153 atoms): 66 to 171 s each on 16 vCPUs (AMD EPYC, Intel Xeon)."]}